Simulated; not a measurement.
{"formula": "Sr2YCu3O6", "space_group": "P4/mmm", "property": "relaxed structure and formation energy", "method": {"name": "r²SCAN+U (U = 3 eV on Cu)", "program": "dft", "known_error": "On oxides, oxysalts and halides of mono- and divalent Cu in our tests, each left out of the fit of its elements' energies, it missed measured formation enthalpies by 0.02 eV per atom on average. Its competing phases and elements may have used any of our builds. Put on one zero, their energies agreed within 0.13 meV per atom in nine of ten, but about one magnetic run in fifty ended in another state."}, "notes": ["A learned potential took the relaxation's first steps, and DFT finished it. No distortion of lower symmetry was looked for, except any that an order of spins or orbitals brings, so the crystal may be unstable against one.", "The hull is built from a list of measured and predicted phases of these elements, in the same method. Most of those were relaxed by a learned potential and then loosely by DFT, which in a few left the potential's cell as it was.", "The energies of the metals with a U, and of O₂, F₂ and Cl₂, each have a shift that is fitted to measured formation enthalpies.", "A label such as Cu1 counts that element's sites, in the structure's order.", "The formation energy is relative to fcc Sr (ferromagnetic in r²SCAN, unlike the real metal; the moments lower that metal by about 8 meV per Sr atom), hcp Y (ferromagnetic in r²SCAN, unlike the real metal; the moments lower that metal by about 40 meV per Y atom), Cu's fitted energy and O₂'s fitted energy.", "Our list of phases has no other structure of this formula, so none was compared.", "Its gap is called direct or indirect in the zone of the magnetic cell, which is twice as large as the crystal's primitive cell and folds its bands.", "In our tests on ten oxides and oxychlorides of divalent Cu, the gap in r²SCAN with a U missed measured ones by 0.4 eV on average, and was from 1.0 too narrow to 0.4 too wide.", "r²SCAN+U can choose the wrong magnetic order, or give one to a crystal that really has none."], "caution": "Some of these results are doubtful; see the notes after them.", "values": {"formation_energy_eV_per_atom": -2.193, "energy_above_hull_meV_per_atom": 33, "band_gap_eV": 1.26, "gap_is_direct": false, "least_direct_gap_eV": 1.72, "density_g_per_cm3": 5.52, "volume_Å3_per_atom": 13.81, "magnetic_order": "antiferromagnetic", "kind_of_order_is_decided_in_this_method": true, "net_moment_μB_per_formula_unit": 0.0, "dimensions_of_bonding": 3, "is_polar": false, "nearest_neighbours_Å": {"Cu–O": 1.81, "Y–O": 2.39, "Sr–O": 2.73}, "neighbours": {"Sr": "8 O (4 at 2.73 and 4 at 2.77 Å)", "Y": "8 O at 2.39 Å [YO₈ cube]", "Cu1": "2 O at 1.81 Å (180° apart)", "Cu2": "5 O (4 at 1.91 and 1 at 2.28 Å) [CuO₅ square pyramid]", "O1": "2 Cu at 1.81 and 2.28 Å (180° apart) and 4 Sr at 2.73 Å", "O2": "2 Cu at 1.91 Å (167° apart), 2 Y at 2.39 Å and 2 Sr at 2.77 Å"}, "shortest_distances_of_other_pairs_Å": {"Y–Cu": 3.16, "Sr–Cu": 3.22, "Cu–Cu": 3.35, "Sr–Y": 3.47, "Sr–Sr": 3.79, "Y–Y": 3.79}, "lowest_mixture_of_other_formulas": [{"formula": "SrCuO2", "space_group": "Cmcm", "share_of_atoms": 0.667, "formation_energy_eV_per_atom": -1.993, "structure_is_from": "the Materials Project"}, {"formula": "Y2O3", "space_group": "Ia-3", "share_of_atoms": 0.208, "formation_energy_eV_per_atom": -3.96, "structure_is_from": "the Materials Project"}, {"formula": "Cu2O", "space_group": "Pn-3m", "share_of_atoms": 0.125, "formation_energy_eV_per_atom": -0.575, "structure_is_from": "the Materials Project"}], "energy_above_that_mixture_meV_per_atom": 33}, "structure": {"cell": {"a": 3.792, "c": 11.526}, "sites": [["Sr", "2g", 0, 0, 0.3007], ["Y", "1a", 0, 0, 0], ["Cu", "1d", 0.5, 0.5, 0.5], ["Cu", "2h", 0.5, 0.5, 0.1453], ["O", "2h", 0.5, 0.5, 0.3431], ["O", "4i", 0, 0.5, 0.1258]], "relaxed_in": "r²SCAN+U (U = 3 eV on Cu)", "before_relaxation": {"source": "a calculated one from the Alexandria database", "space_group": "P4/mmm", "cell": {"a": 3.814, "c": 11.679}, "sites": [["Sr", "2g", 0, 0, 0.3029], ["Y", "1a", 0, 0, 0], ["Cu", "1d", 0.5, 0.5, 0.5], ["Cu", "2h", 0.5, 0.5, 0.143], ["O", "2h", 0.5, 0.5, 0.3442], ["O", "4i", 0, 0.5, 0.1256]]}}, "notes_on_the_results": {"notes": ["Through its 8 O, Sr shares faces with 4 Sr, 1 Y and 4 Cu, and corners with 4 Sr, 4 Y and 4 Cu. Through its 8 O, Y shares faces with 2 Sr, edges with 4 Y and 8 Cu, and corners with 8 Sr. Through its 2 O, Cu1 shares corners with 8 Sr and 2 Cu (Cu–O–Cu 180°). Through its 5 O, Cu2 shares faces with 4 Sr, edges with 4 Y, and corners with 5 Cu (Cu–O–Cu 167 to 180°).", "Occupations of the d shells' natural orbitals, out of 1 for each spin, with U = 3 eV on Cu: Cu1, 1.00 × 4, 0.84 in both spins; Cu2, majority 1.00 × 3, 0.98, 0.97 and minority 1.00 × 3, 0.97, 0.42.", "The electrons with a U may settle in several states, and this is the lowest that a search found in this cell."]}, "run_times": {"relaxation_and_ground_state": ["The learned potential PET-MAD, first guess at the structure, which DFT may not use (12 atoms): 13 s on 4 vCPUs (AMD EPYC).", "r²SCAN+U single point, 15 runs: from 9 s (12 atoms, 50 k-points, spin-polarised) to 35 s (24 atoms, 72 k-points, spin-polarised, light settings) on 4 vCPUs (AMD EPYC), summing to 5.2 min.", "r²SCAN+U single point, 4 runs (spin-polarised): from 12 s (12 atoms, 486 k-points) to 19 s (24 atoms, 72 k-points, light settings) on 16 vCPUs (AMD EPYC), summing to 62 s.", "r²SCAN+U search for the lowest filling of the orbitals, 2 runs (spin-polarised, light settings): 17 s (24 atoms, 8 k-points) and 56 s (12 atoms, 16 k-points) on 4 vCPUs (AMD EPYC).", "r²SCAN+U relaxation, 2 runs (spin-polarised): 18 s (24 atoms, 32 k-points, 7 steps) and 22 s (12 atoms, 256 k-points, 6 steps) on 16 vCPUs (AMD EPYC).", "r²SCAN+U single point with band energies, 2 runs (24 atoms, 128 k-points, spin-polarised): 28 s (bands at 22 k-points) and 33 s (bands at 43 k-points) on 16 vCPUs (AMD EPYC).", "Together these used 70 vCPU-minutes."]}}